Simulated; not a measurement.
{"series": "Loss of O from CrOₙ as an atom, in the gas", "what_changes": "the number of ligands, n", "about": "These values are gathered from the members' own records, and the series may have further members that aren't given here. A pair of members is compared in the methods that have both. The methods disagree on it if two put it in opposite orders, each by more than any stated margin, and it's otherwise too close to tell if one is within that margin. Signs are counted likewise. A percentage is null where the mean size is within the margin. Agreement between methods doesn't show that they're right.", "quantities": [{"quantity": "the reaction's enthalpy at 298 K, in kJ/mol", "methods_and_checks": ["Single points, in Gaussian bases, on PBE0-D3(BJ) structures, with shared vibrational and spin–orbit terms. CCSD(T) is in a triple-zeta basis, with MP2's correction to quadruple zeta. A member may never have been made. The check that follows covers only the members that are marked as within it. On 30 measured transition metals' bond enthalpies (nearly all to F, Cl or methyl, and none of them to Zr or Hf), ωB97M-V is off by a mean of 18 kJ/mol (4.8%), and passes the marks that were set beforehand."], "members": [{"member": "CrO3", "note": "ωB97M-V's reaction energy is 61 kJ/mol below CCSD(T)'s 447 (both electronic), so the main value is unsure. CCSD(T) is unsure for CrO3, whose T1 diagnostic is 0.044. CCSD(T) is unsure for CrO2, whose T1 diagnostic is 0.052. Its own record has more doubts.", "ωB97M-V": 378.6, "PBE0-D3(BJ)": 385.2, "r²SCAN-D4": 486.7, "ωB97M(2)": 533.8, "CCSD(T)": 439.2}, {"member": "CrO2", "note": "ωB97M-V's reaction energy is 30 kJ/mol below CCSD(T)'s 527 (both electronic), so the main value is unsure. CCSD(T) is unsure for CrO2, whose T1 diagnostic is 0.052. CCSD(T) is unsure for CrO, whose T1 diagnostic is 0.063.", "ωB97M-V": 491.7, "PBE0-D3(BJ)": 481.5, "r²SCAN-D4": 532.8, "ωB97M(2)": 562.5, "CCSD(T)": 521.5}, {"member": "CrO", "note": "ωB97M-V's reaction energy is 44 kJ/mol below CCSD(T)'s 454 (both electronic), so the main value is unsure. CCSD(T) is unsure for CrO, whose T1 diagnostic is 0.063.", "ωB97M-V": 408.4, "PBE0-D3(BJ)": 401.0, "r²SCAN-D4": 453.8, "ωB97M(2)": 467.9, "CCSD(T)": 452.2}], "agreement": {"margin": 4.0, "all methods": {"on_each_member's_sign": {"agree": 3, "disagree": 0}, "on_each_pair's_order": {"agree": 2, "disagree": 1}}, "PBE0-D3(BJ) against ωB97M-V": {"on_each_member's_sign": {"agree": 3, "disagree": 0}, "on_each_pair's_order": {"agree": 3, "disagree": 0}, "mean_difference": -3.67, "mean_absolute_difference_as_percent_of_the_mean_size": 1.9, "mean_absolute_difference_in_changes_between_members_as_percent_of_their_mean_size": 14.9}, "r²SCAN-D4 against ωB97M-V": {"on_each_member's_sign": {"agree": 3, "disagree": 0}, "on_each_pair's_order": {"agree": 2, "disagree": 1}, "mean_difference": 64.9, "mean_absolute_difference_as_percent_of_the_mean_size": 15.2, "mean_absolute_difference_in_changes_between_members_as_percent_of_their_mean_size": 59.2}, "ωB97M(2) against ωB97M-V": {"on_each_member's_sign": {"agree": 3, "disagree": 0}, "on_each_pair's_order": {"agree": 2, "disagree": 1}, "mean_difference": 95.2, "mean_absolute_difference_as_percent_of_the_mean_size": 22.3, "mean_absolute_difference_in_changes_between_members_as_percent_of_their_mean_size": 84.6}, "CCSD(T) against ωB97M-V": {"on_each_member's_sign": {"agree": 3, "disagree": 0}, "on_each_pair's_order": {"agree": 3, "disagree": 0}, "mean_difference": 44.7, "mean_absolute_difference_as_percent_of_the_mean_size": 10.5, "mean_absolute_difference_in_changes_between_members_as_percent_of_their_mean_size": 27.2}}}, {"quantity": "the length of the bond that breaks, in Å", "methods_and_checks": ["Relaxed in PBE0-D3(BJ), in the DFT code. On 33 measured gas-phase bond lengths, PBE0-D3(BJ) is off by a mean of 0.009 Å (0.5%), and passes the marks that were set beforehand."], "members": [{"member": "CrO3", "PBE0-D3(BJ)": 1.563}, {"member": "CrO2", "PBE0-D3(BJ)": 1.585}, {"member": "CrO", "PBE0-D3(BJ)": 1.602}]}]}